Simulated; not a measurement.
{"formula": "V2IrN", "space_group": "R3m", "property": "orbital make-up of the electronic states", "method": {"name": "r²SCAN, with Löwdin's projections of the states", "program": "our DFT code", "known_error": "In our tests on 61 crystals, our DFT code and VASP agreed within 0.05 eV on a centre and 1 point on a share nine times in ten, but another choice of orbitals often changes a share by 10 to 60% of itself, and typically moves a centre by 0.1 eV, or by 0.3 for an early metal's d and 0.7 for a metal's p."}, "notes": ["Our DFT code projects the states on free atoms' orbitals, made orthogonal by Löwdin's method, and our own script averages over energy, so counts and shares are approximate.", "A shell's centre is the mean energy of the middle 80% of its filled states, over all its element's atoms, and its marks are the means around their 10% and 90% points. Its count includes its share of the bonds, so a formally empty shell has one too.", "What a shell has below the lowest energy that is counted, as in the 2s bands of N, O and F, is left out, so its count can be short.", "Energies are from the Fermi level, and states are counted down to −12 eV. A shell may have gaps between its marks, so its centre is a mean and needn't be a level. Weight in a distant band can pull a mark far out, and the centre too.", "Densities of states are of both spins, and are converged to about 5%, except beside narrow peaks and in dips. Those at the Fermi level are averaged over about 0.1 eV, so beside a steep edge they take in its tail.", "The rest of the states lies in shells that aren't named, such as most elements' outer s, or in no orbital, as between the atoms. Most metals' empty p shells aren't projected on, so their neighbours' counts and shares take in part of that weight.", "These states are calculated without spin–orbit coupling, which would split Ir 5d."], "structure": {"cell": {"a": 2.815, "c": 19.535}, "sites": [["V", "3a", 0, 0, 0], ["V", "3a", 0, 0, 0.2179], ["Ir", "3a", 0, 0, 0.441], ["N", "3a", 0, 0, 0.6084]], "relaxed_in": "r²SCAN", "starting_structure": "a calculated one from the Alexandria database"}, "values": {"filled_shells": {"V 3d": {"electrons_per_atom": 3.7, "centre_eV": -2.94, "lower_mark_eV": -7.0, "upper_mark_eV": -0.5}, "Ir 5d": {"electrons_per_atom": 7.9, "centre_eV": -3.69, "lower_mark_eV": -5.7, "upper_mark_eV": -1.5}, "N 2p": {"electrons_per_atom": 4.1, "centre_eV": -6.81, "lower_mark_eV": -8.2, "upper_mark_eV": -4.9}}, "states_at_the_fermi_level_per_eV_per_atom": 0.73, "mean_states_per_eV_per_atom_in_ranges_from_the_fermi_level": {"−1.5 to 0 eV": 0.62, "−0.3 to 0 eV": 0.63, "0 to 0.3 eV": 0.83, "0 to 1.5 eV": 1.08}, "shares_at_the_fermi_level_percent": {"V 3d": 72, "Ir 5d": 22, "N 2p": 3, "the rest": 3}, "states_at_the_fermi_level_per_eV_per_atom_of_its_element": {"V 3d": 1.04, "Ir 5d": 0.64, "N 2p": 0.074}}, "ground_state": {"method": "r²SCAN", "program": "our DFT code", "energy_above_hull_meV_per_atom": 55, "magnetic_order": "none"}, "notes_on_the_results": {"notes": ["Within 1.5 eV of the Fermi level the density of states, per eV and atom and averaged over about 0.1 eV, is highest (1.70) at +1.35 eV. Within 1.5 eV of the Fermi level it is lowest (0.36) at −0.45 eV."]}, "run_times": {"this_property": ["Our DFT code, r²SCAN single point with density of states (4 atoms, 15×15×15 k-mesh, 27×27×27 k-mesh for the density of states): 27 s on 16 vCPUs (AMD EPYC)."]}}